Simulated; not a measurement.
{"material": "amorphous Ti₀.₈Hf₀.₂O₂ on InP", "family": "amorphous insulators on silicon, germanium and other cubic channels", "design": {"channel": "InP", "host": "Ti", "guest": "Hf", "share": 0.2, "nitrogen": 0}, "what": "one periodic stack of amorphous Ti₀.₈Hf₀.₂O₂ and InP(001), with two interfaces", "formula": "Hf10In48Ti40O112P40", "method": "A stack is periodic, with two abrupt interfaces on InP(001), and has no native oxide, interlayer, hydrogen or fixed charge. Both of the channel's faces end in In. The insulator has just enough extra anions to take the electrons of the faces' cut bonds. The insulator was melted and quenched between the faces by the learned potential PET-MAD, with every mass set to 25 u, under restraints that keep the channel whole, its back bonds free of anions, the anions apart and the film unpolarised. Then r²SCAN relaxed it for up to about eight steps at one k-point, with the channel's inner planes held, and lined up the two sides by the potentials at their atoms. The insulator's edges are medians over 6 cells of the glass alone, which PET-MAD quenched and r²SCAN relaxed. They are from PBE0 with 1/ε∞ of exact exchange, in one snapshot of PET-MAD's zero-point and 300 K vibrations. The channel's edges are HSE06's at r²SCAN's lattice, with the valence edge raised as spin–orbit coupling raises r²SCAN's. The code is our DFT code, but for the channel's lattice and spin–orbit shift and the glass's ε∞, which are VASP's.", "check_against_measurements": {"summary": "This method failed its check, against internal photoemission from one group on 12 channels and photoemission from seven groups on silicon. Between channels, a change in the insulator's conduction edge over the channel's valence edge was 0.68 eV off (root mean square), where 0.5 was allowed and predicting no change gives 0.70. A change of insulator was 0.69 eV off for electrons, against 0.64, and 0.87 for holes, against 0.92. Without silica, both were about twice as far off as predicting no change. Against internal photoemission, the conduction edges of insulators other than silica lay 0.5 eV too low on silicon, on average, and 0.5 eV too high on germanium. Barriers for holes were 0.7 eV too high on average, and Al₂O₃'s and HfO₂'s on silicon 0.9 to 2.3 eV too high. Nine of the alloy channels weren't compared, SiGe among them. The channel's gap, which the barrier for electrons subtracts, is unchecked, as are the density, the permittivity and the bonds.", "properties": {}}, "caveats": ["The potential feels no long-range field, and it sets where the ions near the interface end up, and so the interface's dipole. Melting eight pairs again in r²SCAN moved their mean barriers by up to 0.7 eV, and the standard errors leave that out.", "A stack has a gap if r²SCAN gives it over 0.3 eV at its one k-point. The others are averaged in, and the mean is unsound if they are the majority.", "By our own rule, a cell is partly crystallised if its cations' strongest Bragg peak is over half a perfect crystal's. Glassy ones have 0.15 to 0.4 of it, and some lie between.", "The hybrid's gaps of these glasses can miss those of real films by about 2 eV either way. Silica's is 9.9 eV against a measured 8.9 (Afanas'ev and Stesmans, 2000)."], "this_stack": {"electron_barrier_ev": 1.829, "hole_barrier_ev": 1.647, "r2scan_gap_at_one_k_point_ev": 1.809}, "mean_of_all_stacks": {"electron_barrier_ev": 1.375, "hole_barrier_ev": 2.102, "percent_with_a_gap": 100.0}, "partly_crystallised": false, "strongest_bragg_peak_of_the_cations": 0.257, "mean_atom_of_the_channel_faces": {"bonds_to_insulator_anions": 2.5, "bonds_to_insulator_cations": 0.375, "bonds_along_the_face": 0.0, "share_with_under_four_bonds": 0.0}, "largest_force_left_ev_angstrom": 0.092, "quench_ps": 14.4, "structure_from_learned_potential": {"lattice_angstrom": [[11.81, 0.0, 0.0], [0.0, 11.81, 0.0], [0.0, 0.0, 32.964]], "sites_fractional": [["In", 0.0097, 0.0078, 0.4475], ["In", 0.2604, 0.2289, 0.4573], ["In", 0.0047, 0.503, 0.454], ["In", 0.2401, 0.7334, 0.443], ["In", 0.4763, 0.9624, 0.4408], ["In", 0.7439, 0.2736, 0.447], ["In", 0.5301, 0.5412, 0.4417], ["In", 0.7602, 0.7659, 0.4459], ["P", 0.1347, 0.3696, 0.4125], ["P", 0.3793, 0.1245, 0.4041], ["P", 0.1214, 0.8765, 0.4013], ["P", 0.3741, 0.6252, 0.3991], ["P", 0.6224, 0.3871, 0.3997], ["P", 0.8752, 0.1389, 0.4074], ["P", 0.6294, 0.8758, 0.3982], ["P", 0.8798, 0.6246, 0.4056], ["In", 0.0044, 0.2558, 0.3608], ["In", 0.2502, 0.0006, 0.3586], ["In", 0.9977, 0.7504, 0.3584], ["In", 0.246, 0.493, 0.3591], ["In", 0.4998, 0.2511, 0.358], ["In", 0.7567, 0.0092, 0.359], ["In", 0.5009, 0.7522, 0.3557], ["In", 0.7568, 0.5059, 0.3577], ["P", 0.125, 0.125, 0.3135], ["P", 0.375, 0.375, 0.3135], ["P", 0.125, 0.625, 0.3135], ["P", 0.375, 0.875, 0.3135], ["P", 0.625, 0.125, 0.3135], ["P", 0.875, 0.375, 0.3135], ["P", 0.625, 0.625, 0.3135], ["P", 0.875, 0.875, 0.3135], ["In", 0.0, 0.0, 0.2687], ["In", 0.25, 0.25, 0.2687], ["In", 0.0, 0.5, 0.2687], ["In", 0.25, 0.75, 0.2687], ["In", 0.5, 0.0, 0.2687], ["In", 0.75, 0.25, 0.2687], ["In", 0.5, 0.5, 0.2687], ["In", 0.75, 0.75, 0.2687], ["P", 0.125, 0.375, 0.2239], ["P", 0.375, 0.125, 0.2239], ["P", 0.125, 0.875, 0.2239], ["P", 0.375, 0.625, 0.2239], ["P", 0.625, 0.375, 0.2239], ["P", 0.875, 0.125, 0.2239], ["P", 0.625, 0.875, 0.2239], ["P", 0.875, 0.625, 0.2239], ["In", 0.0, 0.25, 0.1791], ["In", 0.25, 0.0, 0.1791], ["In", 0.0, 0.75, 0.1791], ["In", 0.25, 0.5, 0.1791], ["In", 0.5, 0.25, 0.1791], ["In", 0.75, 0.0, 0.1791], ["In", 0.5, 0.75, 0.1791], ["In", 0.75, 0.5, 0.1791], ["P", 0.125, 0.125, 0.1344], ["P", 0.375, 0.375, 0.1344], ["P", 0.125, 0.625, 0.1344], ["P", 0.375, 0.875, 0.1344], ["P", 0.625, 0.125, 0.1344], ["P", 0.875, 0.375, 0.1344], ["P", 0.625, 0.625, 0.1344], ["P", 0.875, 0.875, 0.1344], ["In", 0.003, 0.9972, 0.0913], ["In", 0.2498, 0.2568, 0.0886], ["In", 0.9976, 0.5075, 0.0867], ["In", 0.2437, 0.7562, 0.0883], ["In", 0.5023, 0.9922, 0.0882], ["In", 0.7507, 0.2517, 0.0911], ["In", 0.5006, 0.4974, 0.0897], ["In", 0.7534, 0.7435, 0.087], ["P", 0.1371, 0.3944, 0.0424], ["P", 0.3764, 0.126, 0.0453], ["P", 0.1109, 0.8762, 0.0425], ["P", 0.3656, 0.6176, 0.0474], ["P", 0.6356, 0.3797, 0.0448], ["P", 0.8804, 0.1268, 0.0493], ["P", 0.6141, 0.8524, 0.041], ["P", 0.8839, 0.6377, 0.0364], ["In", 0.0095, 0.2558, 0.0083], ["In", 0.2386, 0.0089, 0.0037], ["In", 0.9885, 0.7825, 0.9803], ["In", 0.2224, 0.5526, 0.9916], ["In", 0.5285, 0.2291, 0.0075], ["In", 0.7547, 0.9902, 0.0122], ["In", 0.4995, 0.6951, 0.995], ["In", 0.7653, 0.4966, 0.9961], ["Ti", 0.6902, 0.1805, 0.5448], ["O", 0.5414, 0.5799, 0.7167], ["O", 0.4826, 0.8759, 0.8573], ["O", 0.6096, 0.9442, 0.614], ["O", 0.7209, 0.8848, 0.75], ["O", 0.8585, 0.7394, 0.93], ["Ti", 0.8071, 0.2621, 0.6313], ["O", 0.4128, 0.4073, 0.643], ["Ti", 0.27, 0.0849, 0.6577], ["O", 0.4344, 0.4252, 0.5641], ["O", 0.837, 0.4082, 0.4717], ["Ti", 0.7708, 0.7877, 0.7888], ["Ti", 0.5487, 0.372, 0.8203], ["O", 0.2424, 0.4893, 0.5199], ["O", 0.4325, 0.2925, 0.8441], ["O", 0.0039, 0.4559, 0.52], ["O", 0.2487, 0.9052, 0.8766], ["Ti", 0.6486, 0.5957, 0.6781], ["O", 0.8767, 0.2863, 0.7912], ["Ti", 0.1568, 0.0219, 0.5304], ["Ti", 0.2369, 0.673, 0.7297], ["Hf", 0.9232, 0.6367, 0.716], ["Ti", 0.8566, 0.6257, 0.8912], ["Hf", 0.6128, 0.5119, 0.9102], ["Ti", 0.5813, 0.8698, 0.6643], ["Hf", 0.0569, 0.8871, 0.6767], ["O", 0.2682, 0.5987, 0.6822], ["Ti", 0.1338, 0.4652, 0.5543], ["O", 0.3183, 0.904, 0.9643], ["O", 0.3227, 0.8877, 0.4614], ["O", 0.1099, 0.583, 0.8338], ["O", 0.7852, 0.0777, 0.5187], ["Ti", 0.3554, 0.5608, 0.906], ["O", 0.7041, 0.8475, 0.84], ["O", 0.6326, 0.2933, 0.7856], ["Ti", 0.8871, 0.3558, 0.9217], ["O", 0.0781, 0.6577, 0.7488], ["O", 0.8617, 0.9073, 0.4609], ["O", 0.6141, 0.5821, 0.9698], ["O", 0.0963, 0.6579, 0.4731], ["O", 0.1073, 0.3404, 0.8391], ["O", 0.6319, 0.2616, 0.4969], ["O", 0.7918, 0.5725, 0.5393], ["Ti", 0.8101, 0.714, 0.5649], ["O", 0.7947, 0.3163, 0.5552], ["Ti", 0.5433, 0.398, 0.6127], ["O", 0.9232, 0.7017, 0.8524], ["Hf", 0.611, 0.0066, 0.8513], ["O", 0.7053, 0.6272, 0.8732], ["Hf", 0.1226, 0.4587, 0.8798], ["O", 0.3637, 0.611, 0.5942], ["O", 0.5433, 0.1332, 0.8872], ["O", 0.1568, 0.1036, 0.4814], ["O", 0.5724, 0.2846, 0.572], ["O", 0.6691, 0.7468, 0.6729], ["O", 0.5206, 0.6284, 0.5399], ["O", 0.2934, 0.4883, 0.8583], ["O", 0.5022, 0.5044, 0.7973], ["O", 0.5011, 0.6323, 0.8914], ["O", 0.6772, 0.3535, 0.6377], ["O", 0.1495, 0.3162, 0.5654], ["O", 0.1362, 0.146, 0.9787], ["Ti", 0.0933, 0.2268, 0.604], ["Ti", 0.4476, 0.2729, 0.8981], ["Ti", 0.3351, 0.9059, 0.7338], ["O", 0.6145, 0.704, 0.787], ["O", 0.284, 0.6927, 0.88], ["O", 0.8595, 0.663, 0.7745], ["Ti", 0.7777, 0.9837, 0.6202], ["O", 0.6965, 0.9871, 0.9104], ["Ti", 0.328, 0.8448, 0.8333], ["O", 0.2992, 0.5679, 0.7679], ["O", 0.1154, 0.0995, 0.8922], ["O", 0.8702, 0.9283, 0.969], ["Ti", 0.9855, 0.2528, 0.8286], ["O", 0.0026, 0.9856, 0.5127], ["O", 0.4523, 0.4344, 0.9157], ["O", 0.9359, 0.7691, 0.5296], ["O", 0.6281, 0.3947, 0.8665], ["O", 0.728, 0.1166, 0.8326], ["Ti", 0.7522, 0.1944, 0.7868], ["O", 0.9542, 0.2883, 0.6162], ["O", 0.7801, 0.554, 0.6971], ["Ti", 0.9929, 0.998, 0.7819], ["O", 0.7357, 0.8099, 0.5108], ["Hf", 0.8423, 0.0494, 0.7071], ["O", 0.6551, 0.7398, 0.577], ["O", 0.107, 0.095, 0.5736], ["O", 0.7769, 0.4799, 0.9299], ["O", 0.7121, 0.9723, 0.6764], ["O", 0.0089, 0.5599, 0.6711], ["O", 0.9059, 0.2789, 0.8741], ["O", 0.9132, 0.9844, 0.6512], ["Ti", 0.5887, 0.7626, 0.519], ["O", 0.2243, 0.4934, 0.9313], ["O", 0.9118, 0.8588, 0.7879], ["O", 0.5701, 0.0833, 0.5469], ["O", 0.36, 0.6624, 0.9541], ["O", 0.137, 0.6918, 0.9682], ["O", 0.9003, 0.3667, 0.9794], ["O", 0.1977, 0.8342, 0.7159], ["O", 0.0898, 0.627, 0.5642], ["Ti", 0.0848, 0.9535, 0.878], ["Ti", 0.6568, 0.1482, 0.9308], ["Ti", 0.1608, 0.2036, 0.927], ["O", 0.4515, 0.822, 0.5618], ["O", 0.4704, 0.7822, 0.6396], ["Ti", 0.0789, 0.7273, 0.5237], ["O", 0.8916, 0.6657, 0.6064], ["O", 0.8628, 0.0713, 0.7691], ["O", 0.3296, 0.9337, 0.7882], ["Ti", 0.6091, 0.9911, 0.7452], ["O", 0.0967, 0.7598, 0.6376], ["O", 0.1664, 0.4966, 0.6136], ["Ti", 0.3442, 0.8478, 0.5161], ["O", 0.0143, 0.9969, 0.7251], ["O", 0.7766, 0.2346, 0.9306], ["Ti", 0.8533, 0.9375, 0.5182], ["O", 0.4621, 0.459, 0.491], ["O", 0.1917, 0.2175, 0.6456], ["O", 0.837, 0.1965, 0.6789], ["O", 0.3288, 0.6935, 0.5052], ["O", 0.611, 0.6764, 0.469], ["Hf", 0.4686, 0.9925, 0.5795], ["O", 0.5478, 0.2626, 0.9461], ["O", 0.8228, 0.8999, 0.5767], ["O", 0.0737, 0.8979, 0.8256], ["O", 0.2109, 0.7521, 0.805], ["O", 0.3208, 0.9978, 0.5414], ["O", 0.6395, 0.0984, 0.9846], ["O", 0.0414, 0.1143, 0.8134], ["O", 0.5104, 0.8852, 0.4966], ["O", 0.1751, 0.8524, 0.5268], ["Ti", 0.2666, 0.6068, 0.8214], ["O", 0.3057, 0.0422, 0.7099], ["Ti", 0.8468, 0.4341, 0.5267], ["O", 0.167, 0.9843, 0.6458], ["Ti", 0.3874, 0.5496, 0.5333], ["Hf", 0.2433, 0.7929, 0.9299], ["O", 0.4987, 0.9256, 0.7104], ["O", 0.9274, 0.7873, 0.6963], ["O", 0.9223, 0.9612, 0.8833], ["Hf", 0.57, 0.7291, 0.8464], ["O", 0.3811, 0.7451, 0.7375], ["O", 0.5803, 0.5582, 0.6242], ["Ti", 0.8269, 0.8997, 0.9158], ["Ti", 0.0407, 0.6286, 0.6245], ["Hf", 0.0322, 0.7288, 0.8057], ["O", 0.7592, 0.132, 0.6018], ["O", 0.9621, 0.5043, 0.896], ["O", 0.4135, 0.7025, 0.8179], ["Ti", 0.305, 0.5216, 0.6365], ["O", 0.3108, 0.2331, 0.9176], ["O", 0.0657, 0.3248, 0.9252], ["O", 0.0841, 0.8632, 0.9253], ["O", 0.5528, 0.0111, 0.7936], ["O", 0.3761, 0.2431, 0.5039], ["Ti", 0.5088, 0.6896, 0.598], ["Ti", 0.4824, 0.6279, 0.7648], ["O", 0.6891, 0.1199, 0.7361], ["O", 0.3933, 0.066, 0.6249], ["Ti", 0.4902, 0.3234, 0.5219]]}, "structure_after_r2scan": {"lattice_angstrom": [[11.81, 0.0, 0.0], [0.0, 11.81, 0.0], [0.0, 0.0, 32.964]], "sites_fractional": [["In", 0.007, 0.0012, 0.4491], ["In", 0.2577, 0.2213, 0.4581], ["In", 0.0032, 0.4965, 0.4536], ["In", 0.239, 0.7266, 0.4439], ["In", 0.4773, 0.9582, 0.443], ["In", 0.7419, 0.2673, 0.4467], ["In", 0.5271, 0.5337, 0.4423], ["In", 0.7568, 0.7591, 0.4465], ["P", 0.1347, 0.3648, 0.4127], ["P", 0.3793, 0.1197, 0.4051], ["P", 0.121, 0.8721, 0.4026], ["P", 0.3737, 0.6213, 0.3995], ["P", 0.6211, 0.3825, 0.3997], ["P", 0.875, 0.1337, 0.408], ["P", 0.6287, 0.873, 0.3992], ["P", 0.8788, 0.6206, 0.4061], ["In", 0.0028, 0.2534, 0.3612], ["In", 0.2485, 0.9979, 0.3593], ["In", 0.9961, 0.7487, 0.359], ["In", 0.2447, 0.4908, 0.3594], ["In", 0.4969, 0.248, 0.3583], ["In", 0.755, 0.0064, 0.3593], ["In", 0.4995, 0.7505, 0.3563], ["In", 0.7551, 0.5038, 0.358], ["P", 0.125, 0.125, 0.3135], ["P", 0.375, 0.375, 0.3135], ["P", 0.125, 0.625, 0.3135], ["P", 0.375, 0.875, 0.3135], ["P", 0.625, 0.125, 0.3135], ["P", 0.875, 0.375, 0.3135], ["P", 0.625, 0.625, 0.3135], ["P", 0.875, 0.875, 0.3135], ["In", 0.0, 0.0, 0.2687], ["In", 0.25, 0.25, 0.2687], ["In", 0.0, 0.5, 0.2687], ["In", 0.25, 0.75, 0.2687], ["In", 0.5, 0.0, 0.2687], ["In", 0.75, 0.25, 0.2687], ["In", 0.5, 0.5, 0.2687], ["In", 0.75, 0.75, 0.2687], ["P", 0.125, 0.375, 0.2239], ["P", 0.375, 0.125, 0.2239], ["P", 0.125, 0.875, 0.2239], ["P", 0.375, 0.625, 0.2239], ["P", 0.625, 0.375, 0.2239], ["P", 0.875, 0.125, 0.2239], ["P", 0.625, 0.875, 0.2239], ["P", 0.875, 0.625, 0.2239], ["In", 0.0, 0.25, 0.1791], ["In", 0.25, 0.0, 0.1791], ["In", 0.0, 0.75, 0.1791], ["In", 0.25, 0.5, 0.1791], ["In", 0.5, 0.25, 0.1791], ["In", 0.75, 0.0, 0.1791], ["In", 0.5, 0.75, 0.1791], ["In", 0.75, 0.5, 0.1791], ["P", 0.125, 0.125, 0.1344], ["P", 0.375, 0.375, 0.1344], ["P", 0.125, 0.625, 0.1344], ["P", 0.375, 0.875, 0.1344], ["P", 0.625, 0.125, 0.1344], ["P", 0.875, 0.375, 0.1344], ["P", 0.625, 0.625, 0.1344], ["P", 0.875, 0.875, 0.1344], ["In", 0.003, 0.9971, 0.0912], ["In", 0.251, 0.2552, 0.0887], ["In", 0.9981, 0.5063, 0.0866], ["In", 0.2443, 0.7554, 0.0882], ["In", 0.5026, 0.9919, 0.0878], ["In", 0.7506, 0.251, 0.091], ["In", 0.5011, 0.4967, 0.0898], ["In", 0.7527, 0.7432, 0.0866], ["P", 0.1374, 0.3912, 0.0429], ["P", 0.3773, 0.1259, 0.0446], ["P", 0.11, 0.8737, 0.0428], ["P", 0.3642, 0.6144, 0.0475], ["P", 0.6354, 0.3784, 0.0445], ["P", 0.8785, 0.1244, 0.0488], ["P", 0.611, 0.8491, 0.0404], ["P", 0.8832, 0.6353, 0.0362], ["In", 0.0096, 0.2518, 0.0088], ["In", 0.2389, 0.0058, 0.0044], ["In", 0.9863, 0.7781, 0.9815], ["In", 0.2193, 0.5491, 0.9921], ["In", 0.5289, 0.2292, 0.0058], ["In", 0.753, 0.9867, 0.0121], ["In", 0.4975, 0.6892, 0.9944], ["In", 0.7667, 0.491, 0.9957], ["Ti", 0.6915, 0.1712, 0.5444], ["O", 0.5382, 0.5648, 0.7179], ["O", 0.4805, 0.8643, 0.859], ["O", 0.6079, 0.9293, 0.6137], ["O", 0.7211, 0.88, 0.7504], ["O", 0.8532, 0.7314, 0.9297], ["Ti", 0.8058, 0.2439, 0.6359], ["O", 0.4117, 0.3941, 0.6433], ["Ti", 0.267, 0.0717, 0.6583], ["O", 0.4284, 0.4096, 0.5643], ["O", 0.8374, 0.4022, 0.47], ["Ti", 0.7686, 0.7779, 0.7895], ["Ti", 0.5396, 0.3587, 0.8207], ["O", 0.2413, 0.4773, 0.52], ["O", 0.4217, 0.2816, 0.8441], ["O", 0.0043, 0.4459, 0.5192], ["O", 0.2451, 0.8984, 0.8766], ["Ti", 0.646, 0.5831, 0.6794], ["O", 0.869, 0.2764, 0.7906], ["Ti", 0.1572, 0.011, 0.5308], ["Ti", 0.2342, 0.6596, 0.7301], ["Hf", 0.9219, 0.6209, 0.7169], ["Ti", 0.852, 0.6174, 0.8909], ["Hf", 0.6064, 0.4997, 0.9114], ["Ti", 0.5776, 0.8568, 0.6653], ["Hf", 0.0519, 0.874, 0.6773], ["O", 0.2668, 0.5837, 0.683], ["Ti", 0.1322, 0.4541, 0.5544], ["O", 0.3147, 0.9012, 0.9637], ["O", 0.3261, 0.878, 0.4621], ["O", 0.1061, 0.5792, 0.8356], ["O", 0.7823, 0.063, 0.52], ["Ti", 0.3506, 0.5547, 0.9067], ["O", 0.7009, 0.8359, 0.8411], ["O", 0.6243, 0.2784, 0.7867], ["Ti", 0.8867, 0.3481, 0.9221], ["O", 0.0758, 0.6443, 0.7498], ["O", 0.8617, 0.8973, 0.4625], ["O", 0.6119, 0.575, 0.9695], ["O", 0.095, 0.6491, 0.4737], ["O", 0.0985, 0.3393, 0.8358], ["O", 0.6302, 0.2474, 0.4962], ["O", 0.7917, 0.5615, 0.5387], ["Ti", 0.8098, 0.7005, 0.5653], ["O", 0.7996, 0.3008, 0.5511], ["Ti", 0.5457, 0.3853, 0.6142], ["O", 0.9164, 0.6944, 0.852], ["Hf", 0.6089, 0.9952, 0.8535], ["O", 0.7004, 0.6101, 0.8728], ["Hf", 0.1173, 0.4514, 0.8793], ["O", 0.3638, 0.5967, 0.5951], ["O", 0.544, 0.1257, 0.8886], ["O", 0.1554, 0.0941, 0.4822], ["O", 0.5809, 0.2843, 0.5714], ["O", 0.6654, 0.7344, 0.6752], ["O", 0.5198, 0.6148, 0.541], ["O", 0.2882, 0.4811, 0.8592], ["O", 0.5023, 0.496, 0.7996], ["O", 0.4979, 0.6223, 0.8921], ["O", 0.6752, 0.3377, 0.6403], ["O", 0.1436, 0.3047, 0.5661], ["O", 0.1367, 0.1437, 0.9795], ["Ti", 0.0913, 0.2131, 0.605], ["Ti", 0.4526, 0.2681, 0.8976], ["Ti", 0.3313, 0.8927, 0.734], ["O", 0.6107, 0.6965, 0.7868], ["O", 0.2833, 0.6884, 0.8795], ["O", 0.8559, 0.6535, 0.7749], ["Ti", 0.7728, 0.9703, 0.6206], ["O", 0.6959, 0.9784, 0.9116], ["Ti", 0.3261, 0.8346, 0.8344], ["O", 0.2979, 0.5576, 0.7691], ["O", 0.1198, 0.0916, 0.8937], ["O", 0.8691, 0.9214, 0.9697], ["Ti", 0.9798, 0.2469, 0.8279], ["O", 0.0021, 0.9749, 0.5144], ["O", 0.4433, 0.4288, 0.9184], ["O", 0.935, 0.7577, 0.5302], ["O", 0.6095, 0.372, 0.8697], ["O", 0.7262, 0.1043, 0.8339], ["Ti", 0.7464, 0.1812, 0.7876], ["O", 0.9505, 0.2704, 0.6187], ["O", 0.7776, 0.5402, 0.6979], ["Ti", 0.99, 0.9885, 0.7839], ["O", 0.7342, 0.7988, 0.5119], ["Hf", 0.8356, 0.026, 0.7096], ["O", 0.6547, 0.7246, 0.5777], ["O", 0.1089, 0.0819, 0.5748], ["O", 0.7707, 0.4644, 0.9299], ["O", 0.7062, 0.9592, 0.6761], ["O", 0.0082, 0.5461, 0.6717], ["O", 0.9003, 0.2763, 0.8733], ["O", 0.9089, 0.9668, 0.6531], ["Ti", 0.5867, 0.7507, 0.52], ["O", 0.2156, 0.4939, 0.9314], ["O", 0.9075, 0.8495, 0.7889], ["O", 0.5653, 0.0814, 0.5499], ["O", 0.3565, 0.6582, 0.9541], ["O", 0.1363, 0.6911, 0.97], ["O", 0.9063, 0.3665, 0.9794], ["O", 0.1953, 0.8198, 0.7162], ["O", 0.0904, 0.6151, 0.5645], ["Ti", 0.0824, 0.948, 0.8783], ["Ti", 0.6606, 0.1429, 0.9315], ["Ti", 0.1662, 0.1974, 0.9278], ["O", 0.4511, 0.808, 0.5622], ["O", 0.468, 0.7698, 0.6397], ["Ti", 0.0781, 0.7168, 0.5241], ["O", 0.8907, 0.6522, 0.6071], ["O", 0.8597, 0.0609, 0.7702], ["O", 0.3288, 0.9204, 0.7882], ["Ti", 0.6018, 0.9794, 0.7477], ["O", 0.0957, 0.7468, 0.6387], ["O", 0.1646, 0.4838, 0.6141], ["Ti", 0.3449, 0.8359, 0.5165], ["O", 0.0109, 0.9796, 0.7271], ["O", 0.7881, 0.219, 0.9338], ["Ti", 0.8533, 0.9245, 0.5194], ["O", 0.4629, 0.4471, 0.4916], ["O", 0.1924, 0.2063, 0.6457], ["O", 0.8342, 0.1774, 0.6826], ["O", 0.3301, 0.6825, 0.5051], ["O", 0.6077, 0.6689, 0.4697], ["Hf", 0.4675, 0.9801, 0.5798], ["O", 0.5606, 0.2668, 0.9451], ["O", 0.8216, 0.8858, 0.5779], ["O", 0.07, 0.8885, 0.826], ["O", 0.2082, 0.7431, 0.805], ["O", 0.3199, 0.9849, 0.5425], ["O", 0.6357, 0.0935, 0.9844], ["O", 0.0368, 0.106, 0.8156], ["O", 0.5111, 0.8786, 0.4988], ["O", 0.175, 0.841, 0.5262], ["Ti", 0.2649, 0.5999, 0.8223], ["O", 0.3025, 0.0299, 0.7104], ["Ti", 0.8474, 0.4234, 0.5251], ["O", 0.1611, 0.9733, 0.6469], ["Ti", 0.3868, 0.5348, 0.534], ["Hf", 0.2406, 0.7884, 0.9302], ["O", 0.4956, 0.9122, 0.7114], ["O", 0.9245, 0.7718, 0.6979], ["O", 0.9206, 0.9566, 0.8836], ["Hf", 0.5672, 0.7175, 0.8469], ["O", 0.3789, 0.7321, 0.7376], ["O", 0.5812, 0.545, 0.6254], ["Ti", 0.8269, 0.8923, 0.9166], ["Ti", 0.0399, 0.6154, 0.6253], ["Hf", 0.0297, 0.7191, 0.8061], ["O", 0.7574, 0.1205, 0.6036], ["O", 0.9585, 0.4989, 0.8973], ["O", 0.4113, 0.6928, 0.8182], ["Ti", 0.3036, 0.5068, 0.6371], ["O", 0.3175, 0.226, 0.9205], ["O", 0.0685, 0.3161, 0.9229], ["O", 0.0804, 0.8561, 0.925], ["O", 0.5473, 0.0006, 0.7962], ["O", 0.3741, 0.2318, 0.5048], ["Ti", 0.5077, 0.6757, 0.5986], ["Ti", 0.4798, 0.6174, 0.7654], ["O", 0.6828, 0.1058, 0.7373], ["O", 0.391, 0.047, 0.6263], ["Ti", 0.489, 0.3117, 0.5223]]}, "definitions": "The barrier for holes is the channel's valence edge less the insulator's, and that for electrons is the insulator's conduction edge less the channel's. By our own rule, the glass's valence edge passes over one filled level for every 20 anions, which in oxides usually puts it 0.2 to 0.7 eV under the highest, and with nitrogen can put it further. Its conduction edge passes over up to as many empty levels that are spread over fewer than ten atoms.", "run_times": ["r²SCAN and HSE06 on the channel's crystal in our DFT code (8 atoms): 28 s on 16 vCPUs (AMD EPYC).", "melt, quench and vibrations of the glass with PET-MAD, 6 runs (105 atoms): 1,801 to 2,863 s each on 4 vCPUs (AMD EPYC).", "r²SCAN relaxation of the glass in our DFT code, 6 runs (105 atoms): 238 to 705 s each on 16 vCPUs (AMD EPYC, Intel Xeon).", "levels of the glass in our DFT code, once with HSE06 and twice with dielectric-dependent PBE0, 6 runs (105 atoms): 349 to 1,155 s each on 16 vCPUs (AMD EPYC, Intel Xeon).", "melt and quench of the insulator on the channel with PET-MAD, 10 runs (250 atoms): 639 to 1,597 s each on 16 vCPUs (AMD EPYC, Intel Xeon).", "r²SCAN relaxation of the stack in our DFT code, 10 runs (250 atoms): 276 to 652 s each on 16 vCPUs (AMD EPYC, Intel Xeon)."]}